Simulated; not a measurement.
{"step": "Ta(CH3O)4(NH)* → Ta(CH3OH)(CH3O)3N*", "face": "ε-TaN(10-11)", "about": "Part of a network of reactions for the thermal atomic layer deposition of TaN on itself. The slab was cut from the crystal at rev-vdW-DF2's lattice (a = 5.210, c = 2.913 Å), and is 9.2 Å thick, with its lowest 58% of atoms held and N outermost. In rev-vdW-DF2 it had the lowest surface energy of 12 endings with the film's own formula, of 4 low-index faces that aren't polar, each in its smallest cell. In rev-vdW-DF2's tests of this slab with Cl, CO and an adatom, a finer k-mesh than the energies' moved an energy of adsorption by up to 0.02 eV (0.7%), a wider cell (where the site was the same) by 0.006 eV (0.3%), and more held layers by 0.03 eV (1.1%), where the percentages are of those energies' mean size. Vibrations are taken on a rigid slab, so by the reduced mass the stretch of a bond to one of its N, other than H's, can be a quarter or more too low. The film is taken to be this form of the crystal, though it may grow in another, or be amorphous.", "method": "Plane-wave PAW DFT in our DFT code. rev-vdW-DF2 made the structures and vibrations, from starts that learned potentials proposed, and r²SCAN+rVV10, optB88-vdW and RPBE are single points on those structures. optB88-vdW is close kin to rev-vdW-DF2, so their agreement shows little, and RPBE has no dispersion, so it binds large fragments too weakly. A star marks what is adsorbed. Each fragment is alone in its cell on a clean face, where a film that grows is crowded and rough. Energies are electronic, with no zero-point energy unless they say so. The slab is Ta84N84, with its lowest 98 atoms held, in a cell of 1.96 nm² by 27.5 Å, with a dipole correction. Its k-mesh is 2×2 shifted for structures and 2×2 shifted for energies, which are extrapolated from a Gaussian smearing of 0.2 eV. Each energy had a search for lower electronic states. rev-vdW-DF2's also tested for a magnet, and the other methods have spin only where it found one. Wavenumbers are with the slab held still, so by the reduced mass the stretch of a bond to one of its atoms is too low, by up to about half where that atom is much the lighter. Reactants and products are each at their lowest found, and apart, from runs that aren't among those timed here. Atoms count as bonded within 1.22 times the sum of their covalent radii plus 0.1 Å, and hollows of different stacking aren't told apart.", "search": "The learned potential PET-MAD began 18 scans and 40 guesses with the bonds half made, and refined the lowest, which it also tried at 24 other places. Another learned potential climbed from 32 copies of the lowest tops. DFT tried 4 of the lowest paths, and a lower one may exist. Moves between sites and conformers are taken to be faster than the step. One calculator jumped between all these structures, which is the likely cause of any warning on its trajectory's energy.", "known_errors": ["Against 15 barriers of small molecules on Ru, Rh, Ir and NiAl, derived from measurements (three are those of functionals that match molecular beams, one of them RPBE), the mean absolute error was 0.41 eV (46% of the mean size) in rev-vdW-DF2, 0.50 (55%) in r²SCAN+rVV10, 0.35 (39%) in optB88-vdW and 0.16 (18%) in RPBE. On average rev-vdW-DF2 put the 7 from the gas 0.56 eV (77%) too low, the 5 splittings on the surface 0.29 eV (31%) too low and the 3 recombinations 0.28 eV (22%) too high. In rev-vdW-DF2, 29 differences between them of over 0.2 eV (0.87 on average) were 58% off, and 86% had the right sign. So rev-vdW-DF2 missed our pass mark (0.2 eV and 25%, with differences under 50% off and 85% right in sign). RPBE met it. Trends between faces are barely tested. No measured case had a halogen, a precursor or a large ligand, or was on Mo or a silicide.", "In all 26 whole reactions that were checked against tabulated enthalpies (of metal halides, carbonyls and RuO₄), all four methods put the way from the gaseous precursor to the film too far uphill, by a mean 1.6 to 1.9 eV a molecule (47% to 57% of the mean size). Their spread doesn't show this error, and how it's shared among the steps is unknown.", "A random 162 steps were searched again on PET-MAD alone, about three times as hard and from another seed. In rev-vdW-DF2 its top was over 0.1 eV lower (about 14% of a typical barrier) in 24, and that much higher in 11. Only 10 of the lower ones were converged saddles that lead to the products, and those were at most 0.5 eV lower.", "As a test of the program alone, VASP made r²SCAN+rVV10 single points on the same structures for 1099 steps of smaller fragments without spin. Its barriers differed from our DFT code's by a mean 0.004 eV (0.6% of their mean size), and by at most 0.03."], "outcome": "The top is a saddle that was converged on DFT's forces, with a negative curvature along its mode. DFT relaxations from its two sides gave the structures before and after it. Those could stop at 0.05 eV/Å, so either may be a shelf and no true minimum.", "top_above_the_reactants_eV": {"rev-vdW-DF2": 1.24, "r²SCAN+rVV10": 1.29, "optB88-vdW": 1.28, "RPBE": 1.16, "range": "0.13 eV, 10% of their mean size (0.05 eV without RPBE)"}, "reaction_energy_eV": {"rev-vdW-DF2": 0.52, "r²SCAN+rVV10": 0.53, "optB88-vdW": 0.51, "RPBE": 0.15, "range": "0.38 eV, 89% of their mean size (0.02 eV without RPBE)", "signs": "agree"}, "rates": {"about": "By transition-state theory, at kT/h over the highest in free energy of the top and the two sides, with no tunnelling, diffusion or count of equivalent paths. Where two fragments meet, a constant is per site, and is to be multiplied by both coverages. The adsorbate's atoms vibrate harmonically on a rigid slab, with imaginary modes and those under 50 cm⁻¹ raised to that, which understates the entropy of what is loosely bound.", "°C": [200, 300, 400], "forward": {"rev-vdW-DF2_zero_point_change_to_the_top_eV": -0.13, "rev-vdW-DF2_prefactor_over_the_top_at_300_°C_per_s": "5.1e+13", "log10_rate_constant_per_s": {"rev-vdW-DF2": [1.8, 4.0, 5.5], "r²SCAN+rVV10": [1.3, 3.6, 5.1], "optB88-vdW": [1.4, 3.6, 5.2], "RPBE": [2.7, 4.7, 6.1], "range": [1.4, 1.1, 1.0], "range_without_RPBE": [0.5, 0.4, 0.4]}}, "backward": {"rev-vdW-DF2_zero_point_change_to_the_top_eV": -0.15, "rev-vdW-DF2_prefactor_over_the_top_at_300_°C_per_s": "7.3e+12", "log10_rate_constant_per_s": {"rev-vdW-DF2": [6.7, 7.8, 8.6], "r²SCAN+rVV10": [6.4, 7.5, 8.4], "optB88-vdW": [6.2, 7.4, 8.2], "RPBE": [3.7, 5.3, 6.5], "range": [3.0, 2.5, 2.1], "range_without_RPBE": [0.5, 0.4, 0.4]}}}, "in_rev-vdW-DF2": {"apart": {"Ta(CH3O)4(NH)*": "Ta to 2 N and 4 Ta; O to 1 Ta (×3); N to 2 Ta", "Ta(CH3OH)(CH3O)3N*": "Ta to 1 N and 3 Ta; O to 1 Ta (×2); N to 2 Ta"}, "along_the_path": {"before": {"eV_against_the_top_on_the_structures_mesh": -0.96, "parting_N22–H23_Å": 1.03, "forming_O11–H23_Å": 3.32, "bonded": "Ta to 2 N and 4 Ta; O to 1 Ta; O to 2 Ta; N to 2 Ta"}, "top": {"eV_against_the_top_on_the_structures_mesh": 0.0, "parting_N22–H23_Å": 1.28, "forming_O11–H23_Å": 1.24, "bonded": "Ta to 2 N and 4 Ta; O to 1 Ta; O to 2 Ta; N to 2 Ta"}, "after": {"eV_against_the_top_on_the_structures_mesh": -0.52, "parting_N22–H23_Å": 2.48, "forming_O11–H23_Å": 1.0, "bonded": "Ta to 2 N and 4 Ta; O to 1 Ta; O to 2 Ta; N to 2 Ta"}}, "at_the_top": {"bonds_to_the_slab_Å": {"Ta1–N(s)": [2.13, 2.21], "Ta1–Ta(s)": [2.84, 3.23, 3.42, 3.47], "O6–Ta(s)": [2.18], "O21–Ta(s)": [2.21, 2.34], "N22–Ta(s)": [2.1, 2.14]}, "own_bonds_Å": {"Ta1–O6": 2.15, "C2–O6": 1.43, "Ta1–O11": 2.14, "C7–O11": 1.42, "Ta1–O16": 1.93, "C12–O16": 1.41, "Ta1–O21": 2.27, "C17–O21": 1.45, "Ta1–N22": 2.11, "Ta1–H23": 2.14, "O11–H23": 1.24, "N22–H23": 1.28}, "bader_charge_e": -0.87, "bader_charges_e": {"Ta1": 2.58, "C2": 0.47, "O6": -1.17, "C7": 0.51, "O11": -1.12, "C12": 0.54, "O16": -1.11, "C17": 0.44, "O21": -1.19, "N22": -1.54}, "work_function_eV": {"clean": 4.27, "with_it": 3.64}, "d_band_centre_of_the_bonded_atoms_when_clean_eV": 0.92, "largest_move_of_a_slab_atom_Å": 0.17, "wavenumbers_cm-1": "1082i 28i 57 80 87 95 99 113 115 117 141 149 155 173 177 201 214 239 245 252 257 276 327 345 378 406 410 462 500 549 662 965 1016 1021 1046 1082 1125 1131 1133 1133 1137 1138 1147 1166 1408 1412 1419 1420 1425 1430 1431 1434 1436 1439 1441 1446 1596 2876 2916 2918 2924 2932 2973 2983 2984 3000 3001 3016 3019", "structure_Å": "Ta1 0.00 0.00 1.22; C2 0.65 2.95 2.44; H3 -0.40 3.27 2.30; H4 1.32 3.79 2.23; H5 0.79 2.60 3.47; O6 0.97 1.89 1.53; C7 -1.68 0.70 3.86; H8 -2.50 1.34 4.20; H9 -0.77 0.93 4.45; H10 -1.94 -0.36 4.04; O11 -1.45 0.94 2.48; C12 0.69 -2.38 3.13; H13 1.59 -2.73 2.61; H14 0.84 -2.46 4.21; H15 -0.15 -3.04 2.85; O16 0.39 -1.04 2.79; C17 3.11 -0.06 1.96; H18 2.75 0.63 2.73; H19 3.12 -1.09 2.37; H20 4.13 0.22 1.65; O21 2.23 -0.01 0.82; N22 -1.97 -0.43 0.59; H23 -2.08 0.29 1.64; Ta(s) -1.01 -0.94 -1.26; Ta(s) -1.42 2.34 -0.91; Ta(s) 2.29 -1.46 -0.85; N(s) 0.07 0.90 -0.80; Ta(s) 1.98 1.98 -0.40; N(s) 0.45 -1.76 0.10; Ta(s) -3.66 0.14 -0.51"}}, "run_times": ["a search for a fragment's poses with the learned potential PET-MAD (191 atoms): 2,889 s on 16 vCPUs (AMD EPYC).", "a search for a step's saddles with the learned potential PET-MAD (191 atoms): 4,304 s on 16 vCPUs (Intel Xeon).", "rev-vdW-DF2 search for a saddle and its ends in our DFT code, with the learned potential PET-MAD choosing the steps, 2 runs (191 atoms): 4,533 to 18,902 s each on 16 vCPUs (AMD EPYC, Intel Xeon).", "rev-vdW-DF2 relaxation of a slab in our DFT code (168 atoms): 202 s on 16 vCPUs (Intel Xeon).", "a run of our DFT code that needed more memory, 2 runs (168 to 191 atoms): 312 to 360 s each on 16 vCPUs (AMD EPYC).", "rev-vdW-DF2 single point on a slab in our DFT code, with a search for lower electronic states, 2 runs (168 to 191 atoms): 507 to 890 s each on 32 vCPUs (AMD EPYC).", "r²SCAN+rVV10 single point on a slab in our DFT code, with a search for lower electronic states, 2 runs (168 to 191 atoms): 787 to 1,000 s each on 16 vCPUs (Intel Xeon).", "optB88-vdW single point on a slab in our DFT code, with a search for lower electronic states, 2 runs (168 to 191 atoms): 496 to 521 s each on 16 vCPUs (Intel Xeon).", "RPBE single point on a slab in our DFT code, with a search for lower electronic states, 2 runs (168 to 191 atoms): 331 to 431 s each on 16 vCPUs (Intel Xeon).", "rev-vdW-DF2 single point on a slab in our DFT code, with a search for lower electronic states (168 atoms): 192 s on 16 vCPUs (AMD EPYC).", "searches for saddles and their ends with a learned potential, and not DFT (191 atoms): 39 s on one shared H100.", "rev-vdW-DF2 force constants of an adsorbate by finite differences in our DFT code, 4 runs (191 atoms): 3,010 to 15,738 s each on 16 vCPUs (AMD EPYC, Intel Xeon)."]}